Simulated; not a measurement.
{"formula": "Sr2Sn3O8", "space_group": "C2/m", "property": "electric field gradients and quadrupole couplings", "method": {"name": "r²SCAN", "program": "dft", "known_error": "In our tests on 74 crystals, 83 quadrupole couplings of various elements lay typically 10% from the measured ones, and within 25% four times in five, though small ones can be far off."}, "notes": ["The gradients are for atoms at rest. Vzz is the tensor's principal value of largest size. A coupling is the size of eQVzz/h, for the isotope's tabulated quadrupole moment Q (Stone, IAEA, INDC(NDS)-0833, 2021). A site's number counts its element's sites in the structure's order.", "Spin–orbit coupling is left out, which can move the gradients at and beside Sn. In our tests it moved some heavy elements' by next to nothing, and Bi's in Bi₂Se₃ by over half.", "The remaining notes are on the crystal's structure and ground state.", "The gap in r²SCAN is typically 20 to 30% too narrow, by our tests."], "caution": "Some of these results are doubtful; see the notes after them.", "structure": {"cell": {"a": 11.925, "b": 6.432, "c": 5.405, "beta": 110.43}, "sites": [["Sr", "4i", 0.2804, 0, 0.8384], ["Sn", "2a", 0, 0, 0], ["Sn", "4h", 0, 0.2609, 0.5], ["O", "4i", 0.0965, 0, 0.4083], ["O", "4i", 0.3932, 0, 0.5375], ["O", "8j", 0.1012, 0.2183, 0.8915]], "relaxed_in": "r²SCAN", "starting_structure": "a guess, made by putting other elements into a structure that a learned potential had relaxed, and scaling its cell"}, "values": {"sites": {"Sr": {"Vzz_1e21_V_per_m2": -6.21, "asymmetry": 0.37, "isotope": "87Sr", "quadrupole_coupling_size_MHz": 45.8, "highest_NQR_line_MHz": 7.55}, "Sn1": {"Vzz_1e21_V_per_m2": 8.96, "asymmetry": 0.78}, "Sn2": {"Vzz_1e21_V_per_m2": 8.23, "asymmetry": 0.43}, "O1": {"Vzz_1e21_V_per_m2": -4.76, "asymmetry": 0.3, "Vzz_axis": "at 64° to its shortest bond (to Sn)", "isotope": "17O", "quadrupole_coupling_size_MHz": 2.95, "highest_NQR_line_MHz": 0.869}, "O2": {"Vzz_1e21_V_per_m2": 7.4, "asymmetry": 0.94, "Vzz_axis": "along b", "isotope": "17O", "quadrupole_coupling_size_MHz": 4.58, "highest_NQR_line_MHz": 1.22}, "O3": {"Vzz_1e21_V_per_m2": -7.05, "asymmetry": 0.77, "Vzz_axis": "at 87° to its shortest bond (to Sn)", "isotope": "17O", "quadrupole_coupling_size_MHz": 4.36, "highest_NQR_line_MHz": 1.2}}}, "ground_state": {"method": "r²SCAN", "program": "dft", "energy_above_hull_meV_per_atom": 20, "magnetic_order": "none"}, "notes_on_the_results": {"notes": ["By Löwdin's projections, O1's p orbital along the axis of Vzz holds 1.76 electrons, and the two across it 1.64 each on average; O2's p orbital along the axis of Vzz holds 1.56 electrons, and the two across it 1.75 each on average; O3's p orbital along the axis of Vzz holds 1.81 electrons, and the two across it 1.63 each on average. These counts move charge from anions to cations, so they compare only between sites with like neighbours, and to about 0.03 electron. In our tests an imbalance of under 0.2 electron followed the gradient poorly.", "Where the asymmetry is near 1, Vzz's sign and axis say little."]}, "run_times": {"this_property": ["r²SCAN single point with electric field gradients (13 atoms, 216 k-points): 14 s on 4 vCPUs (AMD EPYC).", "r²SCAN single point (13 atoms, 216 k-points): 26 s on 4 vCPUs (AMD EPYC).", "Together these used 2.7 vCPU-minutes."]}}